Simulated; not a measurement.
{"formula": "CmTeI", "space_group": "Pmmn", "property": "band gap", "method": {"name": "HSE06, without phonons or spin–orbit coupling, but for the values that name the coupling", "program": "dft", "known_error": "We have no test on such magnets, and in our tests on four magnetic dioxides of actinides HSE06 missed the measured gap by 0.3 eV on average."}, "notes": ["Whether the gap is direct is judged in the zone of the magnetic cell, which is twice as large as the crystal's primitive cell and folds its bands.", "That is with the moments along c, and is only an estimate, since a magnet's band edges may be other states in the two methods.", "The remaining notes are on the crystal's structure and ground state.", "Nearly all the compounds of Cm from which the hull is built are copies of like elements' compounds, so a missing competing phase is likelier than usual.", "r²SCAN+rVV10 can choose the wrong magnetic order, or give one to a crystal that really has none."], "caution": "The crystal's structure or ground state is in some doubt; see the notes after the results.", "structure": {"origin_choice": 2, "cell": {"a": 4.429, "b": 6.189, "c": 8.693}, "sites": [["Cm", "2a", 0.25, 0.25, 0.1403], ["Te", "2b", 0.25, 0.75, 0.1148], ["I", "2b", 0.25, 0.75, 0.6122]], "relaxed_in": "r²SCAN+rVV10", "starting_structure": "a guess, made by putting other elements into another crystal's structure, with its cell estimated from like compounds, by learned potentials and a fit to DFT's volumes"}, "values": {"band_gap_eV": 2.28, "gap_type": "direct", "least_direct_gap_eV": 2.28, "band_gap_with_spin_orbit_eV": 2.0}, "ground_state": {"method": "r²SCAN+rVV10", "program": "dft", "energy_above_hull_meV_per_atom": 24, "band_gap_eV": 1.89, "band_gap_with_spin_orbit_eV": 1.6, "magnetic_order": "antiferromagnetic"}, "notes_on_the_results": {"notes": ["The gap with spin–orbit coupling is HSE06's, less the 0.28 eV that the coupling takes from the gap in r²SCAN+rVV10 on this structure.", "The remaining notes are on the crystal's structure and ground state.", "The crystal's relaxation moved far from the starting structure."]}, "run_times": {"this_property": ["HSE06 single point with band energies (12 atoms, 20 k-points, bands at 7 k-points, spin-polarised): 8.1 min on 16 vCPUs (Intel Xeon).", "PBEsol+U single point (12 atoms, 6 k-points, spin-polarised): 7 s on 4 vCPUs (AMD EPYC).", "HSE06 single point (12 atoms, 20 k-points, spin-polarised): 5.2 min on 16 vCPUs (Intel Xeon).", "Together these used 3.5 vCPU-hours."]}}